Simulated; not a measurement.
{"series": "Loss of Ph from YPhZ2 as a radical, in the gas", "what_changes": "the ligand Z, which stays", "about": "These values are gathered from the members' own records, and the series may have further members that aren't given here. A pair of members is compared in the methods that have both. The methods disagree on it if two put it in opposite orders, each by more than any stated margin, and it's otherwise too close to tell if one is within that margin. Signs are counted likewise. A percentage is null where the mean size is within the margin. Agreement between methods doesn't show that they're right.", "quantities": [{"quantity": "the reaction's enthalpy at 298 K, in kJ/mol", "methods_and_checks": ["Single points, in Gaussian bases, on PBE0-D3(BJ) structures, with shared vibrational and spin–orbit terms. CCSD(T) is in a triple-zeta basis, with MP2's correction to quadruple zeta. A member may never have been made. The check that follows covers only the members that are marked as within it. On 30 measured transition metals' bond enthalpies (nearly all to F, Cl or methyl, and none of them to Zr or Hf), ωB97M-V is off by a mean of 18 kJ/mol (4.8%), and passes the marks that were set beforehand."], "members": [{"member": "YCp2Ph (Z = Cp)", "note": "The DFT code warned of YCp2 in CCSD(T) (large singles), so that method's value is less sure.", "ωB97M-V": 353.9, "PBE0-D3(BJ)": 330.5, "r²SCAN-D4": 321.7, "ωB97M(2)": 346.1, "CCSD(T)": 349.6}, {"member": "YPh3 (Z = Ph)", "ωB97M-V": 343.9, "PBE0-D3(BJ)": 321.2, "r²SCAN-D4": 309.7, "ωB97M(2)": 335.9, "CCSD(T)": 340.3}, {"member": "YPhCl2 (Z = Cl)", "ωB97M-V": 341.1, "PBE0-D3(BJ)": 322.7, "r²SCAN-D4": 314.5, "ωB97M(2)": 333.7, "CCSD(T)": 339.0}], "agreement": {"margin": 4.0, "all methods": {"on_each_member's_sign": {"agree": 3, "disagree": 0}, "on_each_pair's_order": {"agree": 2, "disagree": 0, "too_close_to_tell": 1}}, "PBE0-D3(BJ) against ωB97M-V": {"on_each_member's_sign": {"agree": 3, "disagree": 0}, "on_each_pair's_order": {"agree": 2, "disagree": 0, "too_close_to_tell": 1}, "mean_difference": -21.5, "mean_absolute_difference_as_percent_of_the_mean_size": 6.2, "mean_absolute_difference_in_changes_between_members_as_percent_of_their_mean_size": 39.1}, "r²SCAN-D4 against ωB97M-V": {"on_each_member's_sign": {"agree": 3, "disagree": 0}, "on_each_pair's_order": {"agree": 2, "disagree": 0, "too_close_to_tell": 1}, "mean_difference": -31.0, "mean_absolute_difference_as_percent_of_the_mean_size": 9.0, "mean_absolute_difference_in_changes_between_members_as_percent_of_their_mean_size": 59.4}, "ωB97M(2) against ωB97M-V": {"on_each_member's_sign": {"agree": 3, "disagree": 0}, "on_each_pair's_order": {"agree": 2, "disagree": 0, "too_close_to_tell": 1}, "mean_difference": -7.73, "mean_absolute_difference_as_percent_of_the_mean_size": 2.2, "mean_absolute_difference_in_changes_between_members_as_percent_of_their_mean_size": 4.7}, "CCSD(T) against ωB97M-V": {"on_each_member's_sign": {"agree": 3, "disagree": 0}, "on_each_pair's_order": {"agree": 2, "disagree": 0, "too_close_to_tell": 1}, "mean_difference": -3.33, "mean_absolute_difference_as_percent_of_the_mean_size": 1.0, "mean_absolute_difference_in_changes_between_members_as_percent_of_their_mean_size": 17.2}}}, {"quantity": "the length of the bond that breaks, in Å", "methods_and_checks": ["Relaxed in PBE0-D3(BJ), in the DFT code. On 33 measured gas-phase bond lengths, PBE0-D3(BJ) is off by a mean of 0.009 Å (0.5%), and passes the marks that were set beforehand."], "members": [{"member": "YCp2Ph (Z = Cp)", "PBE0-D3(BJ)": 2.326}, {"member": "YPh3 (Z = Ph)", "PBE0-D3(BJ)": 2.31}, {"member": "YPhCl2 (Z = Cl)", "PBE0-D3(BJ)": 2.265}]}]}